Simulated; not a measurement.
{"formula": "Tl2IBr", "space_group": "P4/mmm", "property": "relaxed structure and formation energy", "method": {"name": "r²SCAN+rVV10", "program": "our DFT code"}, "notes": ["A learned potential took the relaxation's first steps, and DFT finished it. No distortion of lower symmetry was looked for, except any that an order of spins or orbitals brings, so the crystal may be unstable against one.", "The values with spin–orbit coupling rest on a further run, with no atom moved. All the others leave it out. In our tests on six compounds, our DFT code and VASP differed by 0.01 eV per atom on average in the coupling's effect on the formation energy.", "The hull is built from a list of measured and predicted phases of these elements, in the same method. Most of those were relaxed by a learned potential and then loosely by DFT, which in a few left the potential's cell as it was.", "Without spin–orbit coupling, which lowers free atoms of Tl, Pb, Bi and Po, the cohesive energy is too high.", "A label such as Tl1 counts that element's sites, in the structure's order.", "The formation energy is relative to hcp Tl, solid I₂ and solid Br₂.", "Without spin–orbit coupling, the gap in r²SCAN+rVV10 of a halide of Tl or Pb is typically about 10% too narrow.", "With spin–orbit coupling a gap in r²SCAN+rVV10 is usually too narrow, so it needn't be nearer the real one than the gap without."], "caution": "Some of these results are doubtful; see the notes after them.", "values": {"formation_energy_eV_per_atom": -0.794, "energy_above_hull_meV_per_atom": 46, "cohesive_energy_eV_per_atom": 2.7, "band_gap_eV": 1.92, "gap_is_direct": true, "least_direct_gap_eV": 1.92, "density_g_per_cm3": 6.51, "volume_Å3_per_atom": 39.28, "magnetic_order": "none", "formation_energy_with_spin_orbit_eV_per_atom": -0.711, "band_gap_with_spin_orbit_eV": 1.61, "least_direct_gap_with_spin_orbit_eV": 1.61, "dimensions_of_bonding": 3, "is_polar": false, "nearest_neighbours_Å": {"Tl–Br": 3.4, "Tl–I": 3.4}, "neighbours": {"Tl1": "4 Br at 3.40 Å and 2 I at 3.40 Å [TlBr₄I₂ octahedron]", "Tl2": "4 I at 3.40 Å and 2 Br at 3.40 Å [TlI₄Br₂ octahedron]", "I": "6 Tl at 3.40 Å", "Br": "6 Tl at 3.40 Å"}, "lowest_mixture_of_other_formulas": [{"formula": "TlBr", "space_group": "Pm-3m", "share_of_atoms": 0.5, "formation_energy_eV_per_atom": -0.954, "structure_is_from": "the Materials Project"}, {"formula": "TlI", "space_group": "Cmcm", "share_of_atoms": 0.5, "formation_energy_eV_per_atom": -0.724, "structure_is_from": "the Materials Project"}], "energy_above_that_mixture_meV_per_atom": 46}, "structure": {"cell": {"a": 4.806, "c": 6.802}, "sites": [["Tl", "1a", 0, 0, 0], ["Tl", "1d", 0.5, 0.5, 0.5], ["I", "1b", 0, 0, 0.5], ["Br", "1c", 0.5, 0.5, 0]], "relaxed_in": "r²SCAN+rVV10", "before_relaxation": {"source": "a calculated one from the Open Quantum Materials Database", "space_group": "P4/mmm", "cell": {"a": 4.889, "c": 6.919}, "sites": [["Tl", "1a", 0, 0, 0], ["Tl", "1d", 0.5, 0.5, 0.5], ["I", "1b", 0, 0, 0.5], ["Br", "1c", 0.5, 0.5, 0]]}}, "notes_on_the_results": {"notes": ["Through its 2 I and 4 Br, Tl1 shares edges with 12 Tl, and corners with 6 Tl (Tl–Br/I–Tl 180°). Through its 4 I and 2 Br, Tl2 shares edges with 12 Tl, and corners with 6 Tl (Tl–I/Br–Tl 180°).", "Another structure of this formula, one from Alexandria in space group R-3m, lies 18 meV per atom below the crystal. That structure has a formation energy of −0.811 eV per atom and 38.9 Å³ per atom, and is listed with 4 atoms in its primitive cell. On its own mesh of k-points, that structure's gap is 2.3 eV in r²SCAN+rVV10.", "No moments survive from a start with parallel spins.", "The band gap is direct, at R."], "on_the_method": {"known_error": "On compounds with a large volume per atom in our tests, it missed measured formation enthalpies by 0.06 eV per atom and volumes by 1.7% on average. Its competing phases and elements may have used any of our builds. Put on one zero, their energies agreed within 0.13 meV per atom in nine of ten, but about one magnetic run in fifty ended in another state."}}, "run_times": {"relaxation_and_ground_state": ["The learned potential PET-MAD, first guess at the structure, which DFT may not use (4 atoms): 12 s on 4 vCPUs (Intel Xeon).", "Our DFT code, r²SCAN+rVV10 single point, 2 runs (4 atoms): 5 s (36 k-points) and 8 s (64 k-points, spin-polarised) on 4 vCPUs (Intel Xeon).", "Our DFT code, r²SCAN+rVV10 relaxation, 2 runs (4 atoms): 8 s (64 k-points, 5 steps) and 12 s (256 k-points, 4 steps) on 4 vCPUs (Intel Xeon).", "Our DFT code, r²SCAN+rVV10 single point with band energies, 2 runs (4 atoms, 64 k-points): 6 s (bands at 13 k-points) and 7 s (bands at 61 k-points) on 4 vCPUs (Intel Xeon).", "Our DFT code, r²SCAN+rVV10+SOC single point with band energies (4 atoms, 36 k-points, bands at 10 k-points): 8 s on 4 vCPUs (Intel Xeon).", "Our DFT code, r²SCAN+rVV10+SOC single point with band energies (4 atoms, 36 k-points, with a search for the band edges over many further k-points): 5 s on 16 vCPUs (Intel Xeon).", "Together these used 5.7 vCPU-minutes."]}}